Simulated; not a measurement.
{"title": "Diffusion of Cd through ZrC, by Zr vacancies", "series": ["Cd in conducting carbides, on a metal's site", "Guests in ZrC, on the Zr site"], "method": "Plane-wave PAW DFT in our DFT code, in a neutral periodic cell of the ideal crystal, of fixed size, at 0 K, with no zero-point energy or spin–orbit coupling. The learned potentials PET-MAD-S 1.6 and PET-OMat-S 1.0 proposed starting structures, and give none of the values. r²SCAN relaxed them with quicker settings: a 2×2×2 k-mesh, a smearing of 0.2 eV, coarser grids, larger cores for a host's late metals, and plane waves that fade out around 390 eV. r²SCAN's energies are single points at those structures, on a 5×5×5 mesh (interpolated from a coarser one) with that cutoff at 390 eV and a search for lower electronic and magnetic states, and are extrapolated from a smearing of 0.1 eV to none. PBEsol, RPBE and optB86b-vdW gave single points on the coarse mesh, with spin only where r²SCAN has moments and with those structures stretched to each one's own lattice, and take r²SCAN's correction for the mesh.", "search": "As the barrier was high, each potential led a search of its own. In the one that is kept, the potential found 145 forms and tried 438 paths between them. Over both, r²SCAN made 133 relaxations, screened the saddles that could matter by single points, and made 123 climbing-image elastic bands, from bent starts. No saddle's vibrations were calculated. The search allows one vacancy, within 6.0 Å of the guest, and at most one host atom on a wrong site, so it leaves out clusters of vacancies. This is diffusion through the perfect lattice, while in a real film grain boundaries are often much faster.", "definitions": "The migration barrier is the highest saddle of the lowest path found on which the guest can travel without end, over the defect's lowest form. The pair has to travel as a whole, so the vacancy must also get round the guest, or leave it and come back. A binding energy is positive where the two attract. The activation energies are the highest saddle over the lone guest on its site, with and without the cost of making the vacancy, and hold at low temperature while few guests are paired. But where a vacancy costs less than the binding energy, most guests on these sites are paired in equilibrium, so the one with equilibrium vacancies counts from the pair, and equals the migration barrier. Clusters aren't allowed for. A guest that prefers another sort of site has to pay that difference too. A removed host atom goes to a reservoir at either of two limits. Each is where the host meets that pure element (hexagonal close-packed Zr; diamond) or, if that comes first, where the other element's vacancies cost nothing. Each method has its own limits, which are named as in r²SCAN. These are outer bounds, which ignore antisites, the host's other compounds and any that the guest would form. A relaxation volume is by how much the defect would swell a free crystal, and directions are on the conventional cell's three axes.", "known_errors": "Against measurements, the main method's activation energies with equilibrium vacancies, taken at a pure element's chemical potential or midway between the two and not at these records' narrower limits, were 51% off on average (2.25 eV, and at worst 101% too high, for Mo in MoSi₂) for 10 cases in TiC, ZrC, NbC, NiAl, MoSi₂, TiSi₂, CoSi₂ and TiN, and 9 were too high. That misses our mark for the values. The other functionals erred alike. The cell's size and the search's limits explain a part. The rest, which wasn't tested, is probably that real samples are off stoichiometry, and diffuse by clusters of defects or along boundaries. So diffusion in a real film may be many decades faster. The barrier wasn't checked apart from the other terms. In tests, a final mesh 1.6 times as dense moved 9 barriers by 0.01 eV on average (0.4% of their size, and 0.03 eV at most), and 21 vacancies' formation energies by 0.03 eV on average (1.4% of their size, and 0.13 eV at most). Cells of twice the size moved 14 barriers by 0.09 eV on average (3.0% of their size, and 0.39 eV at most), and 12 vacancies' formation energies by 0.07 eV on average (2.3% of their size, and 0.29 eV at most). VASP in our DFT code's place moved 7 barriers by 0.01 eV on average (0.3% of their size, and 0.02 eV at most), and 4 vacancies' formation energies by 0.01 eV on average (0.3% of their size, and 0.02 eV at most). The search can miss a lower path or form. Of 53 routes that a test searched again, twice as hard and with other potentials, 4 ended with a saddle or a resting form over 0.1 eV lower, and 2 with one that much higher, by up to 23% of the barrier. Binding energies are less sure in proportion. The denser mesh moved 7 of them by 0.03 eV on average (9% of their size, and 0.06 eV at most), and the larger cells moved 10 by 0.04 eV (10%, and 0.14 eV at most).", "doubts": ["Some of these results are doubtful; see the notes after them."], "host": {"name": "ZrC", "structure": "rock salt", "space_group": "Fm-3m (225)", "r²SCAN lattice constants, Å": [4.712, 4.712, 4.712], "r²SCAN bulk modulus, GPa": 230, "supercell": "128 sites, at least 13.33 Å from their images", "formation energy, eV per atom": {"r²SCAN": -1.06, "RPBE": -0.92, "optB86b-vdW": -0.99}, "r²SCAN mean Bader charges, e": {"Zr": 2.0, "C": -2.0}, "r²SCAN chemical potentials, in eV from the pure elements'": {"Zr-rich (where C vacancies cost nothing)": {"Zr": -0.98, "C": -1.14}, "C-rich": {"Zr": -2.13, "C": 0.0}}}, "values": {"migration barrier, eV": {"r²SCAN": 4.47, "RPBE": 4.24, "optB86b-vdW": 4.38}, "vacancy's formation energy, eV": {"against pure Zr": {"r²SCAN": 8.07, "RPBE": 7.06, "optB86b-vdW": 8.17}, "Zr-rich (where C vacancies cost nothing)": {"r²SCAN": 7.08, "RPBE": 6.09, "optB86b-vdW": 7.38}, "C-rich": {"r²SCAN": 5.94, "RPBE": 5.21, "optB86b-vdW": 6.19}}, "activation energy with equilibrium vacancies, eV": {"Zr-rich (where C vacancies cost nothing)": {"r²SCAN": 8.68, "RPBE": 7.52, "optB86b-vdW": 8.67}, "C-rich": {"r²SCAN": 7.54, "RPBE": 6.64, "optB86b-vdW": 7.48}}, "the lone vacancy": "It rebuilds itself, which gains 1.78 eV in r²SCAN with the quicker settings. Empty or shared sites: Zr, C, C. An atom of C lies off the sites, 1.35 Å from an atom of C. An atom of C lies off the sites, 1.35 Å from an atom of C.", "binding energy of the lowest pair, eV": {"r²SCAN": 2.87, "RPBE": 2.82}, "the path's highest hop that moves the guest": {"in which": "the guest moves 3.85 Å", "its top over the lowest pair, eV": {"r²SCAN": 3.47, "RPBE": 3.56, "optB86b-vdW": 3.58}}, "directions": "That barrier is for travel in all three dimensions."}, "rates": {"about": "Each is log₁₀ of a rate in s⁻¹, as ν exp(−E/kT) with that functional's energy. ν is 3.2 THz, the frequency in a sine-shaped well of the limiting hop's r²SCAN height, length and mass. That leaves out the entropy and the number of equivalent hops, which can add two or more decades, and an error of 0.1 eV is 0.75 decades at 400 °C.", "one pair's passages over the highest saddle": {"100 °C": {"r²SCAN": -47.9, "RPBE": -44.8, "optB86b-vdW": -46.6}, "400 °C": {"r²SCAN": -21.0, "RPBE": -19.3, "optB86b-vdW": -20.3}, "800 °C": {"r²SCAN": -8.5, "RPBE": -7.4, "optB86b-vdW": -8.0}}}, "the lowest form, in r²SCAN": {"form": "The guest is on a site of Zr, 0.06 Å from its centre. Empty or shared sites: C (2.4 Å from the guest), C (2.4 Å from the guest), Zr (3.4 Å from the guest). An atom of C (4.1 Å from the guest) lies off the sites, 1.46 Å from an atom of C. An atom of C (4.1 Å from the guest) lies off the sites, 1.46 Å from an atom of C.", "guest's nearest atoms' distances, Å": {"C": [2.39, 2.4, 2.41, 2.41]}, "guest's Bader charge, e": 0.44, "guest's Bader volume, Å³": 19.9, "guest's moment, μB": 0.0, "relaxation volume, Å³": -2.3, "atoms around the guest (x y z from it, Å)": "C -2.39 0.10 -0.10; C 2.39 0.10 -0.10; C 0.00 -2.41 -0.05; C 0.00 0.05 2.41; Zr 0.00 -2.30 2.30; Zr -2.33 -2.31 -0.05; Zr 2.33 0.05 2.31; Zr -2.34 0.05 2.32; Zr 2.34 -2.32 -0.05; Zr -2.41 2.38 -0.05; Zr 2.42 0.05 -2.38; Zr 0.00 -2.43 -2.38; Zr 0.00 2.38 2.43; Zr -2.43 0.03 -2.40; Zr 2.43 2.40 -0.03"}, "the highest saddle, in r²SCAN": {"on a hop in which": "an atom of Zr moves 2.8 Å and an atom of C moves 1.55 Å", "guest's nearest atoms' distances, Å": {"C": [2.32, 2.37, 2.4, 2.57], "Zr": [3.02]}, "guest's Bader charge, e": 0.28, "guest's Bader volume, Å³": 19.3, "guest's moment, μB": 0.0, "relaxation volume, Å³": 1.7, "atoms around the guest (x y z from it, Å)": "C -0.10 0.05 2.32; C 2.36 0.03 -0.15; C -0.12 -2.39 -0.16; C -0.18 2.45 -0.75; Zr -1.19 1.05 -2.57; Zr 2.27 0.03 2.21; Zr -0.09 -2.32 2.22; Zr 2.27 -2.31 -0.14; Zr 2.32 2.37 -0.11; Zr -0.09 2.38 2.32; Zr -2.42 0.04 2.34; Zr -2.42 -2.39 -0.09; Zr 2.34 0.01 -2.47; Zr -0.07 -2.35 -2.47"}, "path": {"about": "Energies here are r²SCAN's with the quicker settings, over form A, which is the lowest with the final ones. These hops can be repeated without end, and each round advances the guest by 2.72 Å along [1 1 1] on average.", "forms": {"A": {"energy, eV": 0.0, "form": "The guest is on a site of Zr, 0.06 Å from its centre. Empty or shared sites: C (2.4 Å from the guest), C (2.4 Å from the guest), Zr (3.4 Å from the guest). An atom of C (4.1 Å from the guest) lies off the sites, 1.46 Å from an atom of C. An atom of C (4.1 Å from the guest) lies off the sites, 1.46 Å from an atom of C."}, "B": {"energy, eV": 0.49, "form": "The guest is on a site of Zr, 0.07 Å from its centre. Empty or shared sites: C (2.4 Å from the guest), C (2.4 Å from the guest), Zr (3.4 Å from the guest). An atom of C (3.3 Å from the guest) lies off the sites, 1.36 Å from an atom of C. An atom of C (3.9 Å from the guest) lies off the sites, 1.46 Å from an atom of C."}, "C": {"energy, eV": 1.85, "form": "The guest is on a site of Zr, 0.46 Å from its centre. Empty or shared sites: C (2.5 Å from the guest), C (2.5 Å from the guest), Zr (3.5 Å from the guest). An atom of C (2.0 Å from the guest) lies off the sites, 1.3 Å from an atom of C. An atom of C (4.1 Å from the guest) lies off the sites, 1.34 Å from an atom of C."}, "D": {"energy, eV": 2.85, "form": "The guest is on a site of Zr, 0.21 Å from its centre. Empty or shared sites: C (2.3 Å from the guest), C (2.5 Å from the guest), Zr (3.4 Å from the guest). An atom of C (2.6 Å from the guest) lies off the sites, 1.51 Å from an atom of C. An atom of C (4.0 Å from the guest) lies off the sites, 1.34 Å from an atom of C."}, "E": {"energy, eV": 3.81, "form": "The guest is on a site of Zr, 0.07 Å from its centre. Empty or shared sites: C (2.4 Å from the guest), C (2.4 Å from the guest), Zr (3.3 Å from the guest). An atom of C (3.5 Å from the guest) lies off the sites, 1.47 Å from an atom of C. An atom of C (3.9 Å from the guest) lies off the sites, 1.51 Å from an atom of C."}, "F": {"energy, eV": 3.17, "form": "The guest is on a site of Zr, 0.05 Å from its centre. Empty or shared sites: C (2.3 Å from the guest), C (2.4 Å from the guest), C (2.4 Å from the guest), Zr (3.4 Å from the guest). An atom of C (3.3 Å from the guest) lies off the sites, 1.4 Å from an atom of C. An atom of C (3.9 Å from the guest) lies off the sites, 1.53 Å from an atom of C. An atom of C (3.9 Å from the guest) lies off the sites, 1.47 Å from an atom of C."}, "G": {"energy, eV": 2.93, "form": "The guest is on a site of Zr, 0.05 Å from its centre. Empty or shared sites: C (2.4 Å from the guest), C (2.4 Å from the guest), C (2.4 Å from the guest), Zr (3.4 Å from the guest). An atom of C (3.3 Å from the guest) lies off the sites, 1.38 Å from an atom of C. An atom of C (3.9 Å from the guest) lies off the sites, 1.5 Å from an atom of C. An atom of C (4.0 Å from the guest) lies off the sites, 1.36 Å from an atom of C."}, "H": {"energy, eV": 3.01, "form": "The guest is on a site of Zr, 0.08 Å from its centre. Empty or shared sites: C (2.4 Å from the guest), C (2.4 Å from the guest), C (2.4 Å from the guest), Zr (3.4 Å from the guest), C (5.3 Å from the guest). An atom of C (3.3 Å from the guest) lies off the sites, 1.4 Å from an atom of C. An atom of C (3.9 Å from the guest) lies off the sites, 1.36 Å from an atom of C. An atom of C (4.5 Å from the guest) lies off the sites, 1.28 Å from an atom of C. An atom of C (5.6 Å from the guest) lies off the sites, 1.28 Å from an atom of C."}, "I": {"energy, eV": 0.56, "form": "The guest is on a site of Zr, 0.07 Å from its centre. Empty or shared sites: C (2.4 Å from the guest), C (2.4 Å from the guest), Zr (3.4 Å from the guest). An atom of C (3.7 Å from the guest) lies off the sites, 1.34 Å from an atom of C. An atom of C (4.0 Å from the guest) lies off the sites, 1.34 Å from an atom of C."}, "J": {"energy, eV": 0.85, "form": "The guest is on a site of Zr, 0.04 Å from its centre. Empty or shared sites: C (2.4 Å from the guest), Zr (3.4 Å from the guest). An atom of C (3.7 Å from the guest) lies off the sites, 1.33 Å from an atom of C."}, "K": {"energy, eV": 0.95, "form": "The guest is on a site of Zr, 0.11 Å from its centre. Empty or shared sites: C (2.4 Å from the guest), Zr (3.4 Å from the guest). An atom of C (3.1 Å from the guest) lies off the sites, 1.32 Å from an atom of C."}, "L": {"energy, eV": 3.17, "form": "The guest is on a site of Zr, 0.61 Å from its centre. Empty or shared sites: C (2.6 Å from the guest), Zr (3.8 Å from the guest). An atom of C (2.1 Å from the guest) lies off the sites, 1.32 Å from an atom of C."}, "M": {"energy, eV": 2.64, "form": "The guest is on a site of Zr, 0.32 Å from its centre. Empty or shared sites: C (2.5 Å from the guest), Zr (3.6 Å from the guest). An atom of C (2.3 Å from the guest) lies off the sites, 1.28 Å from an atom of C."}}, "hops": [{"from": "A", "to": "B", "in which": "an atom of C moves 1.31 Å", "top, eV": 0.73}, {"from": "B", "to": "C", "in which": "an atom of C moves 2.68 Å", "top, eV": 2.69}, {"from": "C", "to": "D", "in which": "an atom of C moves 2.05 Å", "top, eV": 4.08}, {"from": "D", "to": "E", "in which": "an atom of Zr moves 2.8 Å and an atom of C moves 1.55 Å", "top, eV": 4.43}, {"from": "E", "to": "F", "in which": "an atom of C moves 1.46 Å", "top, eV": 4.3}, {"from": "F", "to": "G", "in which": "an atom of C moves 0.85 Å and an atom of C moves 0.73 Å", "top, eV": 3.53}, {"from": "G", "to": "H", "in which": "an atom of C moves 1.24 Å", "top, eV": 3.41}, {"from": "H", "to": "I", "in which": "an atom of C moves 2.59 Å", "top, eV": 4.35}, {"from": "I", "to": "J", "in which": "an atom of C moves 2.19 Å", "top, eV": 1.83}, {"from": "J", "to": "K", "in which": "an atom of C moves 1.33 Å", "top, eV": 1.63}, {"from": "K", "to": "L", "in which": "the guest moves 3.85 Å", "top, eV": 3.53}, {"from": "L", "to": "M", "in which": "an atom of C moves 1.53 Å", "top, eV": 3.79}, {"from": "M", "to": "K", "in which": "an atom of C moves 1.24 Å", "top, eV": 2.76}, {"from": "K", "to": "J", "in which": "an atom of C moves 1.33 Å", "top, eV": 1.63}, {"from": "J", "to": "I", "in which": "an atom of C moves 2.19 Å", "top, eV": 1.83}, {"from": "I", "to": "H", "in which": "an atom of C moves 2.59 Å", "top, eV": 4.35}, {"from": "H", "to": "G", "in which": "an atom of C moves 1.24 Å", "top, eV": 3.41}, {"from": "G", "to": "F", "in which": "an atom of C moves 0.85 Å and an atom of C moves 0.73 Å", "top, eV": 3.53}, {"from": "F", "to": "E", "in which": "an atom of C moves 1.46 Å", "top, eV": 4.3}, {"from": "E", "to": "D", "in which": "an atom of Zr moves 2.8 Å and an atom of C moves 1.55 Å", "top, eV": 4.43}, {"from": "D", "to": "C", "in which": "an atom of C moves 2.05 Å", "top, eV": 4.08}, {"from": "C", "to": "B", "in which": "an atom of C moves 2.68 Å", "top, eV": 2.69}, {"from": "B", "to": "A", "in which": "an atom of C moves 1.31 Å", "top, eV": 0.73}]}, "notes_on_the_results": {"doubts": ["A host atom's hop limits the path, and atoms can take wrong sites well under its top. Cycles with two host atoms on wrong sites weren't tried, so the barrier is an upper bound.", "The search stopped with hops still untried that might give a lower path."]}, "run_times": ["r²SCAN relaxation of the perfect supercell, in our DFT code (128 atoms): 56 s on 16 vCPUs (AMD EPYC).", "r²SCAN single points at the full cutoff, on the fine mesh with a search for lower electronic states, and on the coarse mesh, in our DFT code (128 atoms): 667 s on 16 vCPUs (AMD EPYC).", "single points in PBEsol, RPBE, optB86b-vdW, in our DFT code (128 atoms): 83 s on 8 vCPUs (AMD EPYC).", "relaxations of a reference crystal or molecule in each functional, in our DFT code, 8 runs (2 to 8 atoms): 4 to 20 s each on 8 vCPUs (AMD EPYC, AMD EPYC 9755, Intel Xeon 6975P-C).", "a search for forms and paths with the learned potential PET-OMat-S 1.0, which only proposes structures (127 atoms): 2,636 s on 8 vCPUs (Intel Xeon).", "a stretch of the search for the lowest path, which is many r²SCAN relaxations and elastic bands, in our DFT code, 2 runs (127 atoms): 1,155 to 1,909 s each on one H100.", "a search for forms and paths with the learned potential PET-MAD-S 1.6, which only proposes structures (127 atoms): 16,708 s on 8 vCPUs (AMD EPYC 9755).", "r²SCAN single points at the full cutoff, on the fine mesh with a search for lower electronic states, and on the coarse mesh, in our DFT code, 7 runs (127 to 128 atoms): 31 to 54 s each on one H100.", "single points in PBEsol, RPBE, optB86b-vdW, in our DFT code, 3 runs (127 to 128 atoms): 11 to 30 s each on one H100.", "a search for single sites' forms with the learned potential PET-OMat-S 1.0, which only proposes structures, 2 runs (127 to 128 atoms): 60 to 346 s each on 4 vCPUs (AMD EPYC, Intel Xeon).", "r²SCAN relaxations of one site, in our DFT code, 2 runs (127 to 128 atoms): 82 to 669 s each on 8 vCPUs (AMD EPYC, AMD EPYC 9755)."]}